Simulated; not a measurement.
{"series": "Ti through sheets with no defect", "what_changes": "the sheet", "about": "These values are gathered from the members' own records, and the series may have further members that aren't given here. A pair of members is compared in the methods that have both. The methods disagree on it if two put it in opposite orders, each by more than any stated margin, and it's otherwise too close to tell if one is within that margin. Signs are counted likewise. A percentage is null where the mean size is within the margin. Agreement between methods doesn't show that they're right.", "quantities": [{"quantity": "the barrier for one neutral atom to pass through, from where it lands on the upper face (0 where it falls into the opening; a low one can hide a deep trap, as it leaves out the energy to get away), in eV", "methods_and_checks": ["Plane-wave PAW DFT in our DFT code, on a neutral, free-standing sheet. r²SCAN+rVV10 (in TaS₂ and NbS₂, rev-vdW-DF2) relaxed the minima and paths, which the learned potential PET-MAD-S 1.6 proposed, and the other functionals are single points at its structures. The barriers are unchecked, as we found no measured one for a metal's passage through a known opening. Against related measurements, mostly on supported sheets or bulk crystals, r²SCAN+rVV10 missed two of our marks. Taking a top under the free atom's energy plus 0.3 eV as passable, it gave 4 of 5 reported outcomes (3 of them inferred with DFT's help), but not the only one that was blocked, Au at bilayer silica. For K on graphene it gave a binding 46% (0.46 eV) stronger, and a height just over 7% lower, than those on graphite, against marks of 25% and 7%. It met our marks on 6 bond lengths in graphene's holes (1.2% off on average; 4 are EXAFS fits of N-doped carbon powders) and on adatoms' sites and magnetism (5 of 6 right, but not Co's site). The search can miss a lower path or minimum. A second one, with other random starts and twice the effort, moved 5 of 58 random cases' barriers by over 0.1 eV: one down by 0.4 eV (53%), and four up by 8 to 14%. Another learned potential led DFT to a barrier over 0.1 eV lower in 2 of 27 (by 4 to 5%), and to such a deeper minimum in 1 of 28 (by 7% of its binding). Cells about twice as large moved 10 barriers by 0.05 eV on average (1.5% of their mean, but 45% of the smallest), and their binding energies by up to 7%, though the cases that depend most on the k-mesh weren't among them. In 4 cases VASP, on the same structures, differed by up to 0.02 eV in the barrier (at most 8%) and up to 0.13 eV in the binding energy (29% of that one)."], "members": [{"member": "graphene", "note": "In r²SCAN+rVV10 the cell's moment is 3 μB at the upper landing and 2 at the top, so the barrier assumes that the spin changes freely on the way.", "r²SCAN+rVV10": 6.72, "HSE06+rVV10": 7.28, "rev-vdW-DF2": 6.29, "RPBE": 6.07}, {"member": "hexagonal bilayer SiO₂", "r²SCAN+rVV10": 0.53, "HSE06+rVV10": 0.57, "rev-vdW-DF2": 0.5, "RPBE": 0.91}, {"member": "monolayer 1H-MoSe₂", "note": "A trap lies on the path, out of which the atom has to climb about 1.5 eV in r²SCAN+rVV10, more than the barrier from above. The highest hop stays outside the sheet, on one face, so the crossing itself is easier than the barrier. In r²SCAN+rVV10 the cell's moment is 4 μB at the upper landing and 2 at the top, so the barrier assumes that the spin changes freely on the way. The program couldn't confirm that the top is a first-order saddle.", "r²SCAN+rVV10": 0.57, "HSE06+rVV10": 0.71, "rev-vdW-DF2": 0.31, "RPBE": 0.28}, {"member": "monolayer 1H-MoS₂", "note": "In r²SCAN+rVV10 the cell's moment is 4 μB at the upper landing and 0 at the top, so the barrier assumes that the spin changes freely on the way.", "r²SCAN+rVV10": 2.27, "HSE06+rVV10": 1.76, "rev-vdW-DF2": 2.09, "RPBE": 2.44}, {"member": "monolayer 1H-MoTe₂", "note": "A trap lies on the path, out of which the atom has to climb about 3.4 eV in r²SCAN+rVV10, more than the barrier from above. In r²SCAN+rVV10 the cell's moment is 4 μB at the upper landing and 0 at the top, so the barrier assumes that the spin changes freely on the way.", "r²SCAN+rVV10": 0.76, "HSE06+rVV10": 0.86, "rev-vdW-DF2": 0.37, "RPBE": 0.56}, {"member": "monolayer 1H-NbS₂", "rev-vdW-DF2": 3.21, "r²SCAN+rVV10": 3.45, "RPBE": 3.23}, {"member": "monolayer 1H-TaS₂", "rev-vdW-DF2": 3.58, "r²SCAN+rVV10": 3.84, "RPBE": 3.64}, {"member": "monolayer 1H-WSe₂", "note": "A trap lies on the path, out of which the atom has to climb about 1.9 eV in r²SCAN+rVV10, more than the barrier from above. The highest hop stays outside the sheet, on one face, so the crossing itself is easier than the barrier. In r²SCAN+rVV10 the cell's moment is 4 μB at the upper landing and 2 at the top, so the barrier assumes that the spin changes freely on the way.", "r²SCAN+rVV10": 0.75, "HSE06+rVV10": 0.86, "rev-vdW-DF2": 0.41, "RPBE": 0.43}, {"member": "monolayer 1H-WS₂", "note": "A trap lies on the path, out of which the atom has to climb about 3.7 eV in r²SCAN+rVV10, more than the barrier from above. In r²SCAN+rVV10 the cell's moment is 4 μB at the upper landing and 0 at the top, so the barrier assumes that the spin changes freely on the way.", "r²SCAN+rVV10": 2.96, "HSE06+rVV10": 2.72, "rev-vdW-DF2": 2.82, "RPBE": 3.27}, {"member": "monolayer 1T-HfS₂", "note": "In r²SCAN+rVV10 the cell's moment is 2 μB at the upper landing and 0 at the top, so the barrier assumes that the spin changes freely on the way. The finer k-mesh moved r²SCAN+rVV10's binding energy from 4.46 to 4.10 eV, so it probably depends on the cell's size too. On that mesh the guest leaves a band partly filled, which at this coverage costs an energy that a lone atom wouldn't pay.", "r²SCAN+rVV10": 3.31, "HSE06+rVV10": 3.36, "rev-vdW-DF2": 2.83, "RPBE": 2.95}, {"member": "monolayer 1T-PtSe₂", "note": "From above the atom can stop at a height of 1.1 Å, but a way that never rises more than 0.1 eV above that leads on to a minimum that is 1.33 eV lower, in r²SCAN+rVV10 on the coarser k-mesh. So that minimum is taken as the landing.", "r²SCAN+rVV10": 1.57, "HSE06+rVV10": 1.55, "rev-vdW-DF2": 1.49, "RPBE": 1.68}, {"member": "monolayer 1T-PtS₂", "note": "A trap lies on the path, out of which the atom has to climb about 2.0 eV in r²SCAN+rVV10, more than the barrier from above. The finer k-mesh moved r²SCAN+rVV10's barrier from 0.27 to 0.40 eV, so it probably depends on the cell's size too.", "r²SCAN+rVV10": 0.4, "HSE06+rVV10": 0.57, "rev-vdW-DF2": 0.33, "RPBE": 0.38}, {"member": "monolayer 1T-TiS₂", "note": "In r²SCAN+rVV10 the cell's moment is 3 μB at the upper landing and 1 at the top, so the barrier assumes that the spin changes freely on the way.", "r²SCAN+rVV10": 1.86, "HSE06+rVV10": 1.68, "rev-vdW-DF2": 1.65, "RPBE": 1.66}, {"member": "monolayer 1T-ZrS₂", "note": "In r²SCAN+rVV10 the cell's moment is 2 μB at the upper landing and 0 at the top, so the barrier assumes that the spin changes freely on the way. The finer k-mesh moved r²SCAN+rVV10's binding energy from 4.95 to 4.59 eV, so it probably depends on the cell's size too. On that mesh the guest leaves a band partly filled, which at this coverage costs an energy that a lone atom wouldn't pay.", "r²SCAN+rVV10": 2.89, "HSE06+rVV10": 2.87, "rev-vdW-DF2": 2.46, "RPBE": 2.48}, {"member": "monolayer GaS", "note": "A trap lies on the path, out of which the atom has to climb about 2.1 eV in r²SCAN+rVV10, more than the barrier from above. The highest hop stays outside the sheet, on one face, so the crossing itself is easier than the barrier. A negative barrier means that those single points put the top's structure under the landing's, so that they show no barrier at that structure.", "r²SCAN+rVV10": 0.04, "HSE06+rVV10": 0.02, "rev-vdW-DF2": -0.01, "RPBE": 0.01}, {"member": "monolayer GaSe", "note": "A trap lies on the path, out of which the atom has to climb about 2.0 eV in r²SCAN+rVV10, more than the barrier from above. The highest hop stays outside the sheet, on one face, so the crossing itself is easier than the barrier. A negative barrier means that those single points put the top's structure under the landing's, so that they show no barrier at that structure.", "r²SCAN+rVV10": 0.02, "HSE06+rVV10": -0.01, "rev-vdW-DF2": -0.02, "RPBE": -0.03}, {"member": "monolayer InSe", "note": "A trap lies on the path, out of which the atom has to climb about 1.3 eV in r²SCAN+rVV10, more than the barrier from above. The highest hop stays outside the sheet, on one face, so the crossing itself is easier than the barrier. In r²SCAN+rVV10 the cell's moment is 4 μB at the upper landing and 2 at the top, so the barrier assumes that the spin changes freely on the way.", "r²SCAN+rVV10": 0.06, "HSE06+rVV10": 0.04, "rev-vdW-DF2": 0.02, "RPBE": 0.07}, {"member": "monolayer h-BN", "note": "In r²SCAN+rVV10 the cell's moment is 4 μB at the upper landing and 2 at the top, so the barrier assumes that the spin changes freely on the way.", "r²SCAN+rVV10": 4.65, "HSE06+rVV10": 5.1, "rev-vdW-DF2": 4.29, "RPBE": 4.2}], "agreement": {"margin": 0.1, "all methods": {"on_each_member's_sign": {"agree": 15, "disagree": 0}, "on_each_pair's_order": {"agree": 134, "disagree": 5, "too_close_to_tell": 14}}, "rev-vdW-DF2 against r²SCAN+rVV10": {"on_each_member's_sign": {"agree": 15, "disagree": 0}, "on_each_pair's_order": {"agree": 139, "disagree": 1, "too_close_to_tell": 13}, "mean_difference": -0.224, "mean_absolute_difference_as_percent_of_the_mean_size": 11.0, "mean_absolute_difference_in_changes_between_members_as_percent_of_their_mean_size": 8.5}, "RPBE against r²SCAN+rVV10": {"on_each_member's_sign": {"agree": 15, "disagree": 0}, "on_each_pair's_order": {"agree": 139, "too_close_to_tell": 11}, "mean_difference": -0.134, "mean_absolute_difference_as_percent_of_the_mean_size": 12.0, "mean_absolute_difference_in_changes_between_members_as_percent_of_their_mean_size": 14.8}, "HSE06+rVV10 against r²SCAN+rVV10": {"on_each_member's_sign": {"agree": 13, "disagree": 0}, "on_each_pair's_order": {"agree": 112, "disagree": 0, "too_close_to_tell": 8}, "mean_difference": 0.0362, "mean_absolute_difference_as_percent_of_the_mean_size": 9.1, "mean_absolute_difference_in_changes_between_members_as_percent_of_their_mean_size": 13.0}}}, {"quantity": "the atom's binding energy in the deepest minimum that was found at the opening with the sheet's atoms in their places, from the free atom (positive where it binds), in eV", "methods_and_checks": ["Plane-wave PAW DFT in our DFT code, on a neutral, free-standing sheet. r²SCAN+rVV10 (in TaS₂ and NbS₂, rev-vdW-DF2) relaxed the minima and paths, which the learned potential PET-MAD-S 1.6 proposed, and the other functionals are single points at its structures. The barriers are unchecked, as we found no measured one for a metal's passage through a known opening. Against related measurements, mostly on supported sheets or bulk crystals, r²SCAN+rVV10 missed two of our marks. Taking a top under the free atom's energy plus 0.3 eV as passable, it gave 4 of 5 reported outcomes (3 of them inferred with DFT's help), but not the only one that was blocked, Au at bilayer silica. For K on graphene it gave a binding 46% (0.46 eV) stronger, and a height just over 7% lower, than those on graphite, against marks of 25% and 7%. It met our marks on 6 bond lengths in graphene's holes (1.2% off on average; 4 are EXAFS fits of N-doped carbon powders) and on adatoms' sites and magnetism (5 of 6 right, but not Co's site). The search can miss a lower path or minimum. A second one, with other random starts and twice the effort, moved 5 of 58 random cases' barriers by over 0.1 eV: one down by 0.4 eV (53%), and four up by 8 to 14%. Another learned potential led DFT to a barrier over 0.1 eV lower in 2 of 27 (by 4 to 5%), and to such a deeper minimum in 1 of 28 (by 7% of its binding). Cells about twice as large moved 10 barriers by 0.05 eV on average (1.5% of their mean, but 45% of the smallest), and their binding energies by up to 7%, though the cases that depend most on the k-mesh weren't among them. In 4 cases VASP, on the same structures, differed by up to 0.02 eV in the barrier (at most 8%) and up to 0.13 eV in the binding energy (29% of that one)."], "members": [{"member": "graphene", "r²SCAN+rVV10": 1.5, "HSE06+rVV10": 1.34, "rev-vdW-DF2": 1.76, "RPBE": 1.13}, {"member": "hexagonal bilayer SiO₂", "r²SCAN+rVV10": 0.27, "HSE06+rVV10": 0.15, "rev-vdW-DF2": 0.31, "RPBE": -0.05}, {"member": "monolayer 1H-MoSe₂", "note": "In r²SCAN+rVV10 a minimum with an atom of the sheet out of its place lies 0.44 eV deeper. The program couldn't confirm that the top is a first-order saddle.", "r²SCAN+rVV10": 2.46, "HSE06+rVV10": 2.71, "rev-vdW-DF2": 2.88, "RPBE": 1.9}, {"member": "monolayer 1H-MoS₂", "note": "In r²SCAN+rVV10 a minimum with an atom of the sheet out of its place lies 0.63 eV deeper.", "r²SCAN+rVV10": 2.44, "HSE06+rVV10": 2.22, "rev-vdW-DF2": 2.72, "RPBE": 2.08}, {"member": "monolayer 1H-MoTe₂", "note": "In its deepest minimum the guest has taken the site of one Mo, which it has pushed 1.9 Å away. That minimum still counts, as that atom keeps at least half of its bonds.", "r²SCAN+rVV10": 4.39, "HSE06+rVV10": 4.58, "rev-vdW-DF2": 4.78, "RPBE": 3.98}, {"member": "monolayer 1H-NbS₂", "rev-vdW-DF2": 7.05, "r²SCAN+rVV10": 6.16, "RPBE": 6.26}, {"member": "monolayer 1H-TaS₂", "rev-vdW-DF2": 6.58, "r²SCAN+rVV10": 5.79, "RPBE": 5.79}, {"member": "monolayer 1H-WSe₂", "note": "In r²SCAN+rVV10 a minimum with an atom of the sheet out of its place lies 0.9 eV deeper. In its deepest minimum the guest has taken the site of one W, which it has pushed 1.8 Å away. That minimum still counts, as that atom keeps at least half of its bonds.", "r²SCAN+rVV10": 1.74, "HSE06+rVV10": 1.72, "rev-vdW-DF2": 2.08, "RPBE": 1.11}, {"member": "monolayer 1H-WS₂", "note": "In r²SCAN+rVV10 a minimum with an atom of the sheet out of its place lies 0.82 eV deeper.", "r²SCAN+rVV10": 1.87, "HSE06+rVV10": 1.65, "rev-vdW-DF2": 2.16, "RPBE": 1.54}, {"member": "monolayer 1T-HfS₂", "note": "The finer k-mesh moved r²SCAN+rVV10's binding energy from 4.46 to 4.10 eV, so it probably depends on the cell's size too. On that mesh the guest leaves a band partly filled, which at this coverage costs an energy that a lone atom wouldn't pay.", "r²SCAN+rVV10": 4.1, "HSE06+rVV10": 3.79, "rev-vdW-DF2": 4.7, "RPBE": 4.07}, {"member": "monolayer 1T-PtSe₂", "note": "In its deepest minimum the guest has taken the site of one Pt, which it has pushed 1.9 Å away. That minimum still counts, as that atom keeps at least half of its bonds.", "r²SCAN+rVV10": 5.61, "HSE06+rVV10": 5.17, "rev-vdW-DF2": 6.04, "RPBE": 5.44}, {"member": "monolayer 1T-PtS₂", "note": "In its deepest minimum the guest has taken the site of one Pt, which it has pushed 1.9 Å away. That minimum still counts, as that atom keeps at least half of its bonds. The finer k-mesh moved r²SCAN+rVV10's barrier from 0.27 to 0.40 eV, so it probably depends on the cell's size too.", "r²SCAN+rVV10": 6.09, "HSE06+rVV10": 5.65, "rev-vdW-DF2": 6.5, "RPBE": 5.87}, {"member": "monolayer 1T-TiS₂", "r²SCAN+rVV10": 5.45, "HSE06+rVV10": 4.83, "rev-vdW-DF2": 5.93, "RPBE": 5.33}, {"member": "monolayer 1T-ZrS₂", "note": "The finer k-mesh moved r²SCAN+rVV10's binding energy from 4.95 to 4.59 eV, so it probably depends on the cell's size too. On that mesh the guest leaves a band partly filled, which at this coverage costs an energy that a lone atom wouldn't pay.", "r²SCAN+rVV10": 4.59, "HSE06+rVV10": 4.24, "rev-vdW-DF2": 5.17, "RPBE": 4.59}, {"member": "monolayer GaS", "note": "In r²SCAN+rVV10 a minimum with an atom of the sheet out of its place lies 1.31 eV deeper.", "HSE06+rVV10": 1.85, "rev-vdW-DF2": 2.54, "RPBE": 1.93}, {"member": "monolayer GaSe", "note": "In r²SCAN+rVV10 a minimum with an atom of the sheet out of its place lies 0.74 eV deeper.", "r²SCAN+rVV10": 2.47, "HSE06+rVV10": 2.31, "rev-vdW-DF2": 2.99, "RPBE": 2.41}, {"member": "monolayer InSe", "note": "In r²SCAN+rVV10 a minimum with an atom of the sheet out of its place lies 0.41 eV deeper.", "r²SCAN+rVV10": 2.59, "HSE06+rVV10": 2.49, "rev-vdW-DF2": 3.07, "RPBE": 2.4}, {"member": "monolayer h-BN", "r²SCAN+rVV10": 0.84, "HSE06+rVV10": 0.7, "rev-vdW-DF2": 0.91, "RPBE": 0.37}]}]}